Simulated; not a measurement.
{"formula": "BaB2O4", "space_group": "R3c", "property": "surface energy and band edges", "of": {"face": "(0 1 -1 2)", "terminations": ["half a plane of O, with B at 0.71 Å beneath it as cut", "half a plane of O, with BO at 0.54 Å beneath it as cut"]}, "method": {"name": "r²SCAN on a slab", "program": "dft"}, "notes": ["The cut leaves half of one plane on each side, and a face that ends in a whole plane can have very different values.", "The cut breaks 15.1 Ba–O (2.77 to 3.05 Å) bonds per nm², for the two new faces together.", "The slab's two sides differ, so its energy and stress are their means, and any pair of numbers is in the order of the terminations.", "The slab is bare and stoichiometric. A learned potential (PET-OMat) chose its cut.", "The remaining notes are on the crystal's structure and ground state.", "A real form can lie above another if it is made at high pressure or temperature. DFT can also misrank two forms, as r²SCAN puts rutile above anatase, and hcp Co above bcc.", "The gap in r²SCAN is typically 20 to 30% too narrow, by our tests."], "caution": "Some of these results are doubtful; see the notes after them.", "structure": {"cell": {"a": 12.57, "c": 12.701}, "sites": [["Ba", "18b", 0.0032, 0.3601, 0], ["B", "18b", 0.1232, 0.0221, 0.1382], ["B", "18b", 0.1296, 0.0426, 0.8761], ["O", "18b", 0.0218, 0.1186, 0.6357], ["O", "18b", 0.0413, 0.1241, 0.3782], ["O", "18b", 0.1417, 0.4288, 0.8116], ["O", "18b", 0.1696, 0.4177, 0.5374]], "relaxed_in": "r²SCAN", "starting_structure": "a measured one from the Crystallography Open Database", "slab": {"atoms": 126, "thickness_A": 16.5, "surface_cell": {"a": 8.4, "b": 12.57, "gamma": 90.0}}}, "values": {"mean_surface_energy_J_per_m2": null, "ionisation_energy_eV": null, "electron_affinity_eV": null}, "ground_state": {"method": "r²SCAN", "program": "dft", "energy_above_hull_meV_per_atom": 8, "magnetic_order": "none"}, "notes_on_the_results": {"notes": ["As cut, the slab has an electric field inside, from a polar cut or from charge that passes between its sides, and it wasn't relaxed. Another termination of this face needn't have one. Such a field tilts a slab's levels, and makes its energy depend on its thickness. So its figures are unreliable, and none is given as a value.", "The remaining notes are on the crystal's structure and ground state.", "The crystal lies 8 meV per atom above another structure of this formula, one from our own calculations in space group P2_1/c."], "on_the_method": {"known_error": "None applies, since it gives no value."}}, "run_times": {"this_property": ["The learned potential PET-OMat, first guess at the structure, which DFT may not use (42 atoms): 14 s on 4 vCPUs (AMD EPYC).", "The learned potential PET-OMat, screening and relaxations of candidate slabs, 7 runs: from 16 s (at most 128 atoms) to 14 min (at most 200 atoms, 4 faces) on 16 vCPUs, summing to 50 min.", "r²SCAN single point, 14 runs: from 20 s (84 atoms, 4 k-points, cell with vacuum) to 13 min (252 atoms, 20 k-points, cell with vacuum) on 16 vCPUs (AMD EPYC), summing to 50 min.", "r²SCAN single point (42 atoms, 42 k-points): 85 s on 4 vCPUs (AMD EPYC).", "r²SCAN single point, 4 runs (42 atoms): from 26 s (24 k-points) to 46 s (32 k-points) on 4 vCPUs, summing to 2.5 min.", "r²SCAN relaxation in a fixed cell, 3 runs (4 k-points, cell with vacuum): from 48 s (84 atoms, 8 steps) to 77 s (126 atoms, 7 steps) on 16 vCPUs (AMD EPYC), summing to 3.4 min.", "r²SCAN single point with band energies (126 atoms, 6 k-points, bands at 17 k-points, cell with vacuum): 2.7 min on 16 vCPUs (AMD EPYC).", "r²SCAN single point with band energies (42 atoms, 3×3×3 k-mesh, bands at 1 k-point): 27 s on 4 vCPUs (AMD EPYC).", "HSE06 single point with band energies (42 atoms, 3×3×3 k-mesh, bands at 1 k-point): 74 s on 16 vCPUs (AMD EPYC).", "HSE06 single point (84 atoms, 4 k-points, cell with vacuum): 2.4 min on 16 vCPUs (AMD EPYC).", "Together these used 30 vCPU-hours.", "These runs were for 8 cuts of its faces together."]}}